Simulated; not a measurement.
{"formula": "ZnBe3O4", "space_group": "I-42m", "property": "Seebeck coefficient against doping and temperature", "of": {"carriers": "electrons"}, "method": {"name": "Boltzmann equation at a constant relaxation time, on HSE06's bands with spin–orbit coupling, as our own script fitted them to its levels and r²SCAN's", "program": "The DFT code and BoltzTraP2 26.3.1", "known_error": "In our only tests with gaps over 1 eV in r²SCAN, on three oxides and TiCoSb, whose gaps reach 2.2 eV, it fell short of all 14 measured coefficients, typically by a third."}, "notes": ["BoltzTraP2 interpolated the bands from 207 k-points that symmetry leaves distinct, and misses further points near the edges by about 1 meV.", "Each mass is that of one parabolic band with as many electrons and the same conductivity or Seebeck coefficient.", "The values without an axis are for grains of all orientations side by side.", "While one sign of carrier conducts, the coefficient depends on how the relaxation time changes with energy, and not on its length. The second set of values has scattering in proportion to the density of states, which in doped crystals missed measurements by more, nearly always falling short, and sometimes had the wrong sign.", "The highest power factor is sought among the dopings of 10¹⁷ to 10²¹ per cm³ that give the coefficient the carriers' own sign, and leave the Fermi level within 0.5 eV of the gap.", "Doping only moves the Fermi level in the static crystal's bands, which is crude at 10²¹ per cm³. Phonon drag and polarons are left out, and whether the crystal can be so doped or so heated isn't calculated.", "The remaining notes are on the crystal's structure and ground state.", "The gap in r²SCAN is typically 20 to 30% too narrow, by our tests."], "caution": "Some of these results are doubtful; see the notes after them.", "values": {"net_doping_per_cm3": [1e+18, 1e+19, 1e+20, 1e+21], "seebeck_coefficient_microvolt_per_K": {"300 K": [-391, -201, -62, null], "600 K": [-480, -285, -114, null], "900 K": [-534, -337, -155, null]}, "seebeck_coefficient_with_scattering_by_density_of_states_microvolt_per_K": {"300 K": [-341, -159, -40, null], "600 K": [-432, -239, -79, null], "900 K": [-484, -288, -113, null]}, "seebeck_coefficient_by_axis_microvolt_per_K": {"a": {"300 K": [-391, -201, -62, null], "600 K": [-480, -285, -114, null], "900 K": [-534, -337, -155, null]}, "c": {"300 K": [-391, -201, -62, null], "600 K": [-481, -286, -114, null], "900 K": [-534, -337, -155, null]}}, "conductivity_over_relaxation_time_1e18_per_ohm_m_s": {"300 K": [0.062, 0.61, 5.9, null], "600 K": [0.06, 0.6, 5.8, null], "900 K": [0.059, 0.59, 5.7, null]}, "conductivity_over_relaxation_time_by_axis_1e18_per_ohm_m_s": {"a": {"300 K": [0.063, 0.62, 6.0, null], "600 K": [0.061, 0.61, 5.9, null], "900 K": [0.059, 0.59, 5.8, null]}, "c": {"300 K": [0.06, 0.6, 5.8, null], "600 K": [0.059, 0.59, 5.7, null], "900 K": [0.057, 0.57, 5.6, null]}}, "fermi_level_above_the_conduction_band_bottom_eV": {"300 K": [-0.05, 0.02, 0.17, null], "600 K": [-0.16, -0.03, 0.15, null], "900 K": [-0.29, -0.1, 0.13, null]}, "conductivity_mass_in_electron_masses": {"300 K": [0.46, 0.46, 0.48, null], "600 K": [0.47, 0.47, 0.48, null], "900 K": [0.48, 0.48, 0.5, null]}, "seebeck_mass_in_electron_masses": {"300 K": [0.45, 0.45, 0.45, null], "600 K": [0.45, 0.45, 0.46, null], "900 K": [0.46, 0.46, 0.46, null]}, "highest_power_factor_over_relaxation_time_1e10_W_per_m_K2_s": {"300 K": 2.8, "600 K": 7.7, "900 K": 14}, "doping_at_that_power_factor_per_cm3": {"300 K": 3e+19, "600 K": 7e+19, "900 K": 1e+20}, "seebeck_coefficient_at_that_power_factor_microvolt_per_K": {"300 K": -130, "600 K": -136, "900 K": -134}, "gap_of_these_bands_eV": 6.36}, "structure": {"cell": {"a": 4.021, "c": 7.839}, "sites": [["Zn", "2a", 0, 0, 0], ["Be", "2b", 0, 0, 0.5], ["Be", "4d", 0, 0.5, 0.25], ["O", "8i", 0.2209, 0.2209, 0.3631]], "relaxed_in": "r²SCAN", "starting_structure": "a calculated one from the Materials Project"}, "ground_state": {"method": "r²SCAN", "program": "dft", "energy_above_hull_meV_per_atom": 83, "magnetic_order": "none"}, "notes_on_the_results": {"notes": ["The bands are r²SCAN's, corrected by a fit to HSE06's own levels at 60 k-points. Near the edges the fit misses a point that is left out of it by about 2 meV, on average.", "The bands have a gap of 6.36 eV, against a gap of 5.16 eV in r²SCAN with spin–orbit coupling.", "Within 0.3 eV of their bottom, the conduction bands have minima at Γ (one valley).", "A null Seebeck coefficient at one doping is where the Fermi level would lie over 0.5 eV beyond the gap, which wasn't calculated."]}, "run_times": {"this_property": ["r²SCAN+SOC single point with band energies, 2 runs (8 atoms, 128 k-points): 6 s (bands at 66 k-points) and 13 s (bands at 141 k-points) on 16 vCPUs (AMD EPYC).", "r²SCAN+SOC single point with band energies, 3 runs (8 atoms, 128 k-points): from 8 s (bands at 9 k-points) to 10 s (bands at 12 k-points) on 4 vCPUs (AMD EPYC), summing to 27 s.", "Gaussian-process model of a hybrid's correction to the bands, 3 runs: 1 to 2 s each on 4 vCPUs (AMD EPYC), summing to 4 s.", "HSE06+SOC single point with band energies, 2 runs (8 atoms, 75 k-points, light settings): 32 s (bands at 28 k-points) and 35 s (bands at 20 k-points) on 16 vCPUs (AMD EPYC).", "BoltzTraP2, band interpolation and Boltzmann transport (8 atoms, 8 bands, 207 irreducible k-points): 8 s on 4 vCPUs (AMD EPYC).", "BoltzTraP2, band interpolation and search for valleys (8 atoms, 8 bands, 207 irreducible k-points): 5 s on 4 vCPUs (AMD EPYC).", "Together these used 26 vCPU-minutes."]}}